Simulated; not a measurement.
{"formula": "BaMg2As2", "space_group": "P-3m1", "property": "point defect", "of": {"defect": "interstitial As"}, "method": {"name": "r²SCAN+rVV10 supercell at one k-point, searched from several starting structures in PBEsol, corrected for its size, and set against HSE06's band edges", "program": "VASP 6.6.1, with our DFT code for the band edges and the permittivity, and pydefect 0.10.1 for the correction", "known_error": "This sort of defect wasn't checked systematically, but donors' levels deeper than 0.1 eV were 0.4 eV from measured ones on average, and anion vacancies' 0.6 eV; formation energies were 0.5 eV off for Schottky and Frenkel pairs, nearly all in halides, and a like calculation of neutral oxygen vacancies was 0.8 eV off."}, "notes": ["Charges from +3 to −3 were calculated, in a supercell of 50 atoms whose images lie 10.9 Å apart. There, at one mean-value k-point, away from Γ, VASP relaxed 25 defect structures with PBEsol, and then, with r²SCAN+rVV10, the best at each charge that the defect held. A relaxation stops, often at its first step in the second functional, once it is predicted to gain under 4 meV more in the first or 8 meV in the second, and that gain is counted. One that runs out of steps may have up to 50 meV left. The size correction (after Kumagai and Oba) uses a static permittivity of 13.5 to 15.6 by axis.", "The remaining notes are on the crystal's structure and ground state.", "The gap in r²SCAN+rVV10 is typically 20 to 30% too narrow, by our tests."], "caution": "Some of these results are doubtful; see the notes after them.", "structure": {"cell": {"a": 4.47, "c": 7.724}, "sites": [["Ba", "1a", 0, 0, 0], ["Mg", "2d", "1/3", "2/3", 0.3772], ["As", "2d", "1/3", "2/3", 0.7265]], "relaxed_in": "r²SCAN+rVV10", "starting_structure": "a calculated one from the Materials Project"}, "values": {"host_band_gap_eV": 1.67, "stable_charges": [3, 2, 1, 0, -1], "further_charges_may_be_stable": true, "transition_levels": [{"charges": "+3/+2", "above_valence_band_eV": 0.26, "below_conduction_band_eV": 1.41}, {"charges": "+2/+1", "above_valence_band_eV": 0.42, "below_conduction_band_eV": 1.25}, {"charges": "+1/0", "above_valence_band_eV": 0.91, "below_conduction_band_eV": 0.76}, {"charges": "0/-1", "above_valence_band_eV": 1.16, "below_conduction_band_eV": 0.51}], "formation_energy_with_fermi_level_at_valence_band_top_eV": {"+3": 0.86, "+2": 1.12, "+1": 1.53, "0": 2.44, "-1": 3.6, "-2": 5.32, "-3": 7.1}, "formation_energy_with_fermi_level_in_mid_gap_eV": 2.37, "growth_for_these_energies": {"favours_the_defect": "most", "chemical_potentials_from_elements_at_0_K_eV": {"As": -0.05}, "in_equilibrium_with": ["solid BaAs₃ from the Materials Project", "solid MgAs₄ from the Materials Project"]}, "opposite_growth": {"chemical_potentials_from_elements_at_0_K_eV": {"As": -2.58}, "in_equilibrium_with": ["elemental Mg", "solid Ba₂MgAs₂ (structure by analogy)"], "adds_to_formation_energy_eV": 2.54}, "unpaired_electrons": {"+3": 0, "+2": 1, "+1": 0, "0": 1, "-1": 0}, "capture_of_a_carrier": {"charge_before": 0, "captures": "hole", "zero_phonon_line_eV": 0.91, "relaxation_energy_eV": 0.42, "mean_phonon_energy_meV": 21, "huang_rhys_factor": 19.9, "classical_barrier_to_nonradiative_capture_eV": 0.14, "emission_peak_if_radiative_eV": 0.49, "emission_width_at_300_K_eV": 0.36}}, "ground_state": {"method": "r²SCAN+rVV10", "program": "our DFT code", "energy_above_hull_meV_per_atom": 0, "magnetic_order": "none"}, "notes_on_the_results": {"notes": ["Aligned by the mean electrostatic potential, HSE06's valence-band top lies 0.21 eV below r²SCAN+rVV10's, and its conduction-band bottom 0.11 eV above r²SCAN+rVV10's, whose gap is 1.35 eV with the supercell's settings. Unless it is said below, a deep level stays put while those edges move, so its depth changes by that edge's shift.", "At a charge of −1, it has 1 As at 2.53 Å and 4 Mg at 2.55 to 3.00 Å. At a charge of 0, with one unpaired electron and 45% of the atoms' spin on one As, it has 2 As at 2.54 to 2.99 Å and 5 Mg at 2.60 to 3.06 Å. At a charge of +1, it has 3 As at 2.65 to 2.69 Å, 3 Mg at 2.80 Å and 1 Ba at 3.01 Å. At a charge of +2, with one unpaired electron and 36% of the atoms' spin on one As, it has 3 As at 2.63 to 2.67 Å, 6 Mg at 2.82 to 3.20 Å and 1 Ba at 3.20 Å. At a charge of +3, it has 3 As at 2.63 to 2.68 Å and 6 Mg at 2.86 to 3.07 Å.", "At a charge of −3 it or the atoms near it can rearrange, but the best such structure that was found misses being stable by 0.16 eV where it comes nearest: it has 6 Mg at 2.67 Å and 2 Ba at 3.67 Å.", "From its element at 0 K, whatever else that would form, it costs 0.05 eV less.", "At a charge of 0 the defect can capture a hole from the valence-band top, which frees 0.91 eV. The atoms then move, by 7.0 amu^½ Å in mass-weighted distance, and give 0.42 eV to phonons, so the emission peaks at 0.49 eV. Of that relaxation, 0.11 eV is the correction for the cell's size, mostly for the ions' polarisation beyond it. The motion and its forces are only those within the cell. By the forces that set off that motion, the phonons' mean energy is 21 meV, and so the Huang–Rhys factor is 20. That makes the band 0.22 eV wide at half its height in the cold, and 0.36 eV at 300 K. The two states' parabolas cross 0.14 eV up, which is the classical barrier to capture without light. Any error in HSE06's gap passes into these energies. Stiff modes rule the phonons' mean energy, so the Huang–Rhys factor is a lower bound. In our tests in GaN, this method's emission peaks were 0.15 to 0.9 eV too low.", "That near the valence-band top, and at so high a charge, (+3/+2) may not lie in the gap at all, given the error of the correction for the cell's size. The search stops at a charge of +3, though the defect has more electrons to lose. So a level may be missing, and the formation energy too high where the Fermi level is low. Not every starting structure settled in the search for a distortion that traps an electron at a charge of +1, so a lower state at a charge of 0 may have been missed.", "These further numbers aren't settled. At a charge of 0 the search for a trapped electron found one that is bound by 0.77 eV, but its level reached the gap's other edge, where this method can't follow it. The distortion that traps the electron costs 0.41 eV, so that its light would peak at 0.48 eV.", "The size correction reaches 1.6 eV, so the energy at a charge of +3 is less sure. The charge +2 is stable by only 0.08 eV, which is within this method's error, so it may not be stable at all. Each charge's spin was chosen at a k-point that splits degenerate levels, and in PBEsol unless another came close there, so a higher one may be the true one. Only its likeliest places were calculated, so a lower one may have been missed. Only the nearest neighbours are listed, so longer bonds may be left out."]}, "run_times": {"this_property": ["Our DFT code, r²SCAN single point, 2 runs (5 atoms): 5 s (75 k-points) and 10 s (375 k-points) on 4 vCPUs (AMD EPYC).", "Our DFT code, r²SCAN single point with band energies, 4 runs (5 atoms): from 6 s (75 k-points, bands at 12 k-points) to 11 s (75 k-points, bands at 68 k-points) on 4 vCPUs (AMD EPYC), summing to 33 s.", "Our DFT code, HSE06 single point with band energies (5 atoms, 144 k-points, bands at 1 k-point): 24 s on 16 vCPUs (AMD EPYC).", "Our DFT code, r²SCAN DFPT Γ-point phonons, permittivity and Born charges with their ground state (5 atoms, 144 k-points, 320-point k-mesh for the density and further k-points of its own for the field's response): 25 s on 16 vCPUs (AMD EPYC).", "pydefect, finite-size charge corrections, 35 runs: 2 to 4 s each on 4 vCPUs, summing to 79 s.", "Its runs, timed or not, include those on the perfect crystal, and any on an element, but not those behind its hull of competing phases."]}}